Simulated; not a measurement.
{"formula": "Te2SO4F6", "space_group": "P2_12_12_1", "property": "elastic stiffness", "method": {"name": "r²SCAN, from the stresses under strains of about 1% with the atoms relaxed, at 0 K", "program": "dft", "known_error": "In our tests of r²SCAN on semiconductors and insulators without moments, the bulk modulus was typically 6% from the measured one (167 crystals), and the shear modulus 4%, mostly too high (57)."}, "notes": ["The constants are the independent ones, in Voigt's notation, with x along a and y in the plane of a and b.", "The first three moduli are a polycrystal's, as Hill's means of Reuss's and Voigt's bounds, and they give the sound speeds and the Debye temperature. The hydrostatic bulk modulus is a single crystal's, in the limit of zero pressure. The minimum conductivity is Cahill's estimate of what vibrations alone would carry in the same solid fully disordered, at high temperature, and isn't the crystal's.", "An elastically stable crystal can still have unstable vibrations.", "The values leave out spin–orbit coupling.", "The remaining notes are on the crystal's structure and ground state.", "The gap in r²SCAN is typically 20 to 30% too narrow, by our tests.", "With spin–orbit coupling a gap in r²SCAN is usually too narrow, so it needn't be nearer the real one than the gap without."], "caution": "The crystal's structure or ground state is in some doubt; see the notes after the results.", "structure": {"cell": {"a": 9.019, "b": 9.086, "c": 9.698}, "sites": [["Te", "4a", 0.0446, 0.1529, 0.0336], ["Te", "4a", 0.0632, 0.6724, 0.9165], ["S", "4a", 0.1597, 0.4589, 0.2165], ["O", "4a", 0.0445, 0.3508, 0.1754], ["O", "4a", 0.1327, 0.5081, 0.3604], ["O", "4a", 0.1586, 0.5865, 0.1229], ["O", "4a", 0.1915, 0.6108, 0.7138], ["F", "4a", -0.0067, 0.9766, 0.6027], ["F", "4a", 0.0857, 0.9704, 0.9406], ["F", "4a", 0.0656, 0.2213, 0.7298], ["F", "4a", 0.1057, 0.2005, 0.4721], ["F", "4a", 0.1515, 0.0767, 0.1805], ["F", "4a", 0.2297, 0.2195, 0.9672]], "relaxed_in": "r²SCAN", "starting_structure": "a calculated one from the Materials Project"}, "values": {"bulk_modulus_GPa": 13.8, "shear_modulus_GPa": 6.9, "young_modulus_GPa": 17.7, "poisson_ratio": 0.29, "elastically_stable": true, "elastic_constants_GPa": {"C11": 17.6, "C12": 7.1, "C13": 8.1, "C22": 26.8, "C23": 15.3, "C33": 24.0, "C44": 8.9, "C55": 7.2, "C66": 6.5}, "density_g_per_cm3": 3.89, "hydrostatic_bulk_modulus_GPa": 13.2, "bulk_modulus_bounds_GPa": [13.2, 14.4], "shear_modulus_bounds_GPa": [6.7, 7.0], "universal_anisotropy_index": 0.37, "bulk_over_shear_modulus": 2.01, "young_moduli_along_x_y_z_GPa": [14.6, 16.8, 14.2], "linear_compressibilities_along_x_y_z_per_TPa": [42.4, 16.4, 16.9], "longitudinal_sound_speed_km_per_s": 2.43, "transverse_sound_speed_km_per_s": 1.33, "mean_sound_speed_km_per_s": 1.48, "debye_temperature_K": 178, "minimum_lattice_thermal_conductivity_W_per_m_K": 0.46}, "ground_state": {"method": "r²SCAN", "program": "dft", "energy_above_hull_meV_per_atom": 0, "magnetic_order": "none"}, "notes_on_the_results": {"notes": ["The remaining notes are on the crystal's structure and ground state.", "The ground state's band edges weren't searched for again with spin–orbit coupling, so its gap with that may be too wide."]}, "run_times": {"this_property": ["r²SCAN relaxation in a fixed cell for the elastic constants, 7 runs (52 atoms, 36 k-points): from 51 s (4 steps) to 3.3 min (10 steps) on 16 vCPUs (AMD EPYC), summing to 18 min."]}}